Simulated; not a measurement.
{"step": "NH3* + I* → NH2* + HI*", "face": "CsCl-type RuSi(110)", "about": "Part of a network of reactions for the thermal atomic layer deposition of RuSi on itself. The slab was cut from the crystal at rev-vdW-DF2's lattice (a = 2.931 Å), and is 6.3 Å thick, with its lowest 50% of atoms held and Ru and Si outermost. In rev-vdW-DF2 it had the lowest surface energy of 8 endings of 5 low-index faces that aren't polar, each in its smallest cell, at chemical potentials midway between those of the film's equilibria with its two neighbouring solids. In rev-vdW-DF2's tests of this slab with Cl, CO and an adatom, a finer k-mesh than the energies' moved an energy of adsorption by up to 0.03 eV (1.5%), a wider cell (where the site was the same) by 0.02 eV (1.1%), and more held layers by 0.04 eV (2.2%), where the percentages are of those energies' mean size. The film is taken to be this form of the crystal, though it may grow in another, or be amorphous.", "method": "Plane-wave PAW DFT in our DFT code. rev-vdW-DF2 made the structures and vibrations, from starts that learned potentials proposed, and r²SCAN+rVV10, optB88-vdW and RPBE are single points on those structures. optB88-vdW is close kin to rev-vdW-DF2, so their agreement shows little, and RPBE has no dispersion, so it binds large fragments too weakly. A star marks what is adsorbed. Each fragment is alone in its cell on a clean face, where a film that grows is crowded and rough. Energies are electronic, with no zero-point energy unless they say so. The slab is Ru32Si32, with its lowest 32 atoms held, in a cell of 0.97 nm² by 22.5 Å, with a dipole correction. Its k-mesh is 2×2 shifted for structures and 3×3 for energies, which are extrapolated from a Gaussian smearing of 0.2 eV. Each energy had a search for lower electronic states. rev-vdW-DF2's also tested for a magnet, and the other methods have spin only where it found one. Wavenumbers are with the slab held still, so by the reduced mass the stretch of a bond to one of its atoms is too low, by up to about half where that atom is much the lighter. Reactants and products are each at their lowest found, and apart, from runs that aren't among those timed here. Atoms count as bonded within 1.22 times the sum of their covalent radii plus 0.1 Å, and hollows of different stacking aren't told apart.", "search": "The learned potential PET-MAD began 36 scans and 80 guesses with the bonds half made, and refined the lowest, which it also tried at 24 other places. Another learned potential climbed from 32 copies of the lowest tops. DFT tried 3 of the lowest paths, and a lower one may exist. Moves between sites and conformers are taken to be faster than the step. One calculator jumped between all these structures, which is the likely cause of any warning on its trajectory's energy.", "known_errors": ["Against 15 barriers of small molecules on Ru, Rh, Ir and NiAl, derived from measurements (three are those of functionals that match molecular beams, one of them RPBE), the mean absolute error was 0.41 eV (46% of the mean size) in rev-vdW-DF2, 0.50 (55%) in r²SCAN+rVV10, 0.35 (39%) in optB88-vdW and 0.16 (18%) in RPBE. On average rev-vdW-DF2 put the 7 from the gas 0.56 eV (77%) too low, the 5 splittings on the surface 0.29 eV (31%) too low and the 3 recombinations 0.28 eV (22%) too high. In rev-vdW-DF2, 29 differences between them of over 0.2 eV (0.87 on average) were 58% off, and 86% had the right sign. So rev-vdW-DF2 missed our pass mark (0.2 eV and 25%, with differences under 50% off and 85% right in sign). RPBE met it. Trends between faces are barely tested. No measured case had a halogen, a precursor or a large ligand, or was on Mo or a silicide.", "A random 162 steps were searched again on PET-MAD alone, about three times as hard and from another seed. In rev-vdW-DF2 its top was over 0.1 eV lower (about 14% of a typical barrier) in 24, and that much higher in 11. Only 10 of the lower ones were converged saddles that lead to the products, and those were at most 0.5 eV lower.", "As a test of the program alone, VASP made r²SCAN+rVV10 single points on the same structures for 1099 steps of smaller fragments without spin. Its barriers differed from our DFT code's by a mean 0.004 eV (0.6% of their mean size), and by at most 0.03."], "outcome": "The top is a saddle that was converged on DFT's forces, with a negative curvature along its mode. DFT relaxations from its two sides gave the structures before and after it. Those could stop at 0.05 eV/Å, so either may be a shelf and no true minimum.", "top_above_the_reactants_eV": {"rev-vdW-DF2": 1.89, "r²SCAN+rVV10": 1.98, "optB88-vdW": 1.85, "RPBE": 1.97, "range": "0.13 eV, 7% of their mean size (0.13 eV without RPBE)"}, "reaction_energy_eV": {"rev-vdW-DF2": 1.73, "r²SCAN+rVV10": 1.82, "optB88-vdW": 1.66, "RPBE": 1.76, "range": "0.16 eV, 9% of their mean size (0.16 eV without RPBE)", "signs": "agree"}, "rates": {"about": "By transition-state theory, at kT/h over the highest in free energy of the top and the two sides, with no tunnelling, diffusion or count of equivalent paths. Where two fragments meet, a constant is per site, and is to be multiplied by both coverages. The adsorbate's atoms vibrate harmonically on a rigid slab, with imaginary modes and those under 50 cm⁻¹ raised to that, which understates the entropy of what is loosely bound.", "°C": [200, 300, 400], "forward": {"rev-vdW-DF2_zero_point_change_to_the_top_eV": -0.19, "rev-vdW-DF2_prefactor_over_the_top_at_300_°C_per_s": "5.6e+11", "log10_rate_constant_per_s": {"rev-vdW-DF2": [-6.4, -3.2, -1.0], "r²SCAN+rVV10": [-7.3, -4.0, -1.6], "optB88-vdW": [-5.9, -2.8, -0.6], "RPBE": [-7.3, -3.9, -1.6], "range": [1.4, 1.2, 1.0], "range_without_RPBE": [1.4, 1.2, 1.0]}}, "backward": {"rev-vdW-DF2_zero_point_change_to_the_top_eV": -0.04, "rev-vdW-DF2_prefactor_over_the_top_at_300_°C_per_s": "2.4e+12", "log10_rate_constant_per_s": {"rev-vdW-DF2": [11.0, 11.3, 11.4], "r²SCAN+rVV10": [11.1, 11.3, 11.5], "optB88-vdW": [10.7, 11.0, 11.2], "RPBE": [10.5, 10.8, 11.1], "range": [0.6, 0.5, 0.4], "range_without_RPBE": [0.4, 0.3, 0.3]}}}, "in_rev-vdW-DF2": {"apart": {"NH3*": "N to 1 Ru", "I*": "I to 2 Ru", "HI*": "I to 1 Ru", "NH2*": "N to 1 Ru and 1 Si"}, "along_the_path": {"before": {"eV_against_the_top_on_the_structures_mesh": -1.58, "parting_N1–H2_Å": 1.03, "forming_H2–I5_Å": 2.77, "bonded": "N to 1 Si; I to 2 Ru"}, "top": {"eV_against_the_top_on_the_structures_mesh": 0.0, "parting_N1–H2_Å": 1.85, "forming_H2–I5_Å": 1.71, "bonded": "N to 1 Si; I to 1 Ru"}, "after": {"eV_against_the_top_on_the_structures_mesh": -0.12, "parting_N1–H2_Å": 3.53, "forming_H2–I5_Å": 1.66, "bonded": "N to 1 Ru and 1 Si; I to 1 Ru"}}, "at_the_top": {"bonds_to_the_slab_Å": {"N1–Si(s)": [1.87], "I5–Ru(s)": [2.76]}, "own_bonds_Å": {"N1–H3": 1.02, "N1–H4": 1.02, "H2–I5": 1.71}, "bader_charge_e": -0.5, "bader_charges_e": {"N1": -1.36, "H2": 0.06, "H3": 0.38, "H4": 0.38, "I5": 0.04}, "work_function_eV": {"clean": 5.14, "with_it": 4.28}, "d_band_centre_of_the_bonded_atoms_when_clean_eV": -1.33, "largest_move_of_a_slab_atom_Å": 0.14, "wavenumbers_cm-1": "294i 35 56 95 191 413 420 561 584 683 737 1470 1546 3336 3452", "structure_Å": "N1 0.00 0.00 1.79; H2 0.54 -1.54 2.67; H3 0.71 0.56 2.27; H4 -0.90 0.00 2.28; I5 1.09 -3.15 2.73; Si(s) 0.26 -0.84 0.14; Ru(s) 1.08 -3.24 -0.03"}}, "run_times": ["a search for a fragment's poses with the learned potential PET-MAD (68 atoms): 48 s on 16 vCPUs (AMD EPYC).", "a search for a step's saddles with the learned potential PET-MAD (69 atoms): 1,683 s on 16 vCPUs (AMD EPYC).", "rev-vdW-DF2 search for a saddle and its ends in our DFT code, with the learned potential PET-MAD choosing the steps, 2 runs (69 atoms): 429 to 1,022 s each on 16 vCPUs (AMD EPYC, Intel Xeon).", "rev-vdW-DF2 relaxation of a slab in our DFT code (64 atoms): 22 s on 16 vCPUs (AMD EPYC).", "rev-vdW-DF2 single point on a slab in our DFT code, with a search for lower electronic states, 3 runs (64 to 69 atoms): 13 to 153 s each on 16 vCPUs (AMD EPYC).", "r²SCAN+rVV10 single point on a slab in our DFT code, with a search for lower electronic states, 2 runs (64 to 69 atoms): 57 to 102 s each on 16 vCPUs (AMD EPYC).", "optB88-vdW single point on a slab in our DFT code, with a search for lower electronic states, 2 runs (64 to 69 atoms): 25 to 70 s each on 16 vCPUs (AMD EPYC, Intel Xeon).", "RPBE single point on a slab in our DFT code, with a search for lower electronic states, 2 runs (64 to 69 atoms): 15 to 70 s each on 16 vCPUs (AMD EPYC, Intel Xeon).", "searches for saddles and their ends with a learned potential, and not DFT (69 atoms): 28 s on one shared H100.", "rev-vdW-DF2 force constants of an adsorbate by finite differences in our DFT code (69 atoms): 392 s on 16 vCPUs (AMD EPYC)."]}